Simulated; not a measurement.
{"formula": "LaAuGa2Al4", "space_group": "P4/mmm", "property": "relaxed structure and formation energy", "method": {"name": "r²SCAN", "program": "our DFT code", "known_error": "On alloys and other crystals with few anions or none in our tests, it missed measured formation enthalpies by 0.05 eV per atom and volumes by 1.5% on average. Its competing phases and elements may have used any of our builds. Put on one zero, their energies agreed within 0.13 meV per atom in nine of ten, but about one magnetic run in fifty ended in another state."}, "notes": ["A learned potential took the relaxation's first steps, and DFT finished it. No distortion of lower symmetry was looked for, except any that an order of spins or orbitals brings, so the crystal may be unstable against one.", "The values with spin–orbit coupling rest on a further run, with no atom moved. All the others leave it out. In our tests on six compounds, our DFT code and VASP differed by 0.01 eV per atom on average in the coupling's effect on the formation energy.", "The hull is built from a list of measured and predicted phases of these elements, in the same method. Most of those were relaxed by a learned potential and then loosely by DFT, which in a few left the potential's cell as it was.", "In our tests the cohesive energies of 22 transition metals missed by 0.4 eV per atom on average, and a compound carries its elements' errors in proportion.", "The states at the Fermi level are averaged over about 0.1 eV.", "The formation energy is relative to double hcp La, fcc Au, α-Ga and fcc Al.", "Our list of phases has no other structure of this formula, so none was compared."], "structure": {"cell": {"a": 4.365, "c": 8.142}, "sites": [["La", "1a", 0, 0, 0], ["Au", "1b", 0, 0, 0.5], ["Ga", "2h", 0.5, 0.5, 0.1498], ["Al", "4i", 0, 0.5, 0.3248]], "relaxed_in": "r²SCAN", "before_relaxation": {"source": "a guess, made by putting other elements into another crystal's structure, and relaxing or resizing it with learned potentials", "space_group": "P4/mmm", "cell": {"a": 4.348, "c": 8.175}, "sites": [["La", "1a", 0, 0, 0], ["Au", "1b", 0, 0, 0.5], ["Ga", "2h", 0.5, 0.5, 0.1487], ["Al", "4i", 0, 0.5, 0.3246]]}}, "values": {"formation_energy_eV_per_atom": -0.544, "energy_above_hull_meV_per_atom": 0, "cohesive_energy_eV_per_atom": 3.97, "band_gap_eV": 0.0, "states_at_fermi_level_per_eV_per_atom": 0.21, "unenhanced_sommerfeld_coefficient_mJ_per_K2_per_mol_of_atoms": 0.5, "density_g_per_cm3": 6.24, "volume_Å3_per_atom": 19.39, "magnetic_order": "none", "formation_energy_with_spin_orbit_eV_per_atom": -0.56, "band_gap_with_spin_orbit_eV": 0.0, "states_at_fermi_level_with_spin_orbit_per_eV_per_atom": 0.22, "dimensions_of_bonding": 3, "is_polar": false, "nearest_neighbours_Å": {"Ga–Ga": 2.44, "Au–Al": 2.61, "Ga–Al": 2.61, "La–Ga": 3.32}, "neighbours": {"La": "8 Ga at 3.32 Å and 8 Al at 3.43 Å", "Au": "8 Al at 2.61 Å [cube]", "Ga": "1 Ga at 2.44 Å, 4 Al at 2.61 Å and 4 La at 3.32 Å", "Al": "2 Ga at 2.61 Å, 2 Au at 2.61 Å, 5 Al (1 at 2.85 and 4 at 3.09 Å) and 2 La at 3.43 Å"}, "lowest_mixture_of_other_formulas": [{"formula": "LaGa2Al2", "space_group": "I4/mmm", "share_of_atoms": 0.625, "formation_energy_eV_per_atom": -0.551, "structure_is_from": "the Materials Project"}, {"formula": "AuAl2", "space_group": "Fm-3m", "share_of_atoms": 0.375, "formation_energy_eV_per_atom": -0.483, "structure_is_from": "the Materials Project"}], "energy_above_that_mixture_meV_per_atom": -19}, "notes_on_the_results": {"notes": ["The relaxed crystal is itself among the listed phases, one built by analogy with a form of LaPdGa₂Al₄.", "No lower state came from starting with parallel or opposed spins.", "Its electrons could fill whole bands, but these overlap the next by at least 0.79 eV."]}, "run_times": {"relaxation_and_ground_state": ["The learned potential PET-MAD, first guess at the structure, which DFT may not use (8 atoms): 10 s on 4 vCPUs (AMD EPYC).", "Our DFT code, r²SCAN single point, 9 runs: from 7 s (8 atoms, 64 k-points, spin-polarised) to 25 s (16 atoms, 96 k-points, spin-polarised, light settings) on 4 vCPUs, summing to 1.9 min.", "Our DFT code, r²SCAN single point (16 atoms, 128 k-points, spin-polarised, light settings): 11 s on 16 vCPUs (AMD EPYC).", "Our DFT code, r²SCAN relaxation (8 atoms, 294 k-points, 6 steps): 13 s on 4 vCPUs (AMD EPYC).", "Our DFT code, r²SCAN relaxation (8 atoms, 576 k-points, 6 steps): 14 s on 16 vCPUs (AMD EPYC).", "Our DFT code, r²SCAN single point with band energies, 3 runs (8 atoms, 294 k-points): from 10 s (bands at 35 k-points) to 19 s (bands at 46 k-points) on 4 vCPUs (Intel Xeon), summing to 46 s.", "Our DFT code, r²SCAN single point with band energies (8 atoms, 294 k-points, bands at 461 k-points): 9 s on 16 vCPUs (AMD EPYC).", "Our DFT code, r²SCAN single point with density of states (8 atoms, 128 k-points, 1,024-point k-mesh for the density of states): 13 s on 4 vCPUs (AMD EPYC).", "Our DFT code, r²SCAN+SOC single point with density of states (8 atoms, 128 k-points, 1,024-point k-mesh for the density of states): 17 s on 16 vCPUs (AMD EPYC).", "Together these used 27 vCPU-minutes."]}}